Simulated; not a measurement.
{"formula": "Ba6SbB3S12", "space_group": "P2_1/c", "property": "a calculation that gave no result", "of": "relaxed structure and ground state", "method": {"name": "r²SCAN", "program": "VASP 6.6.1", "in_general": "The crystal is relaxed with density functional theory in VASP, a plane-wave PAW code, using r²SCAN, a meta-GGA functional, with spin. DFT starts from a learned potential's guess (PET-MAD or PET-OMat) where that lies near the starting structure, and from the starting structure too where the guess goes far. A few collinear magnetic orders are tried wherever a moment survives, and the relaxation keeps the starting symmetry unless such an order lowers it. All this is at 0 K, for perfectly ordered crystals, without zero-point energy, spin–orbit coupling, a Hubbard U or long-range dispersion forces. VASP gives the energies, forces and stresses, and our own optimiser moves the atoms and the cell, with the stress corrected for the finite cutoff."}, "notes": ["Its times may leave out other runs that it had begun."], "structure": {"relaxed_in": null, "starting_structure": "a measured one from the Crystallography Open Database", "before_relaxation": {"space_group": "P2_1/c", "cell": {"a": 12.925, "b": 21.139, "c": 8.419, "beta": 101.74}, "sites": [["Ba", "4e", 0.0126, 0.159, 0.3737], ["Ba", "4e", 0.1091, 0.6313, 0.6559], ["Ba", "4e", 0.2638, 0.0829, 0.0563], ["Ba", "4e", 0.2687, 0.0124, 0.5466], ["Ba", "4e", 0.3694, 0.6373, 0.403], ["Ba", "4e", 0.4865, 0.667, 0.9672], ["Sb", "4e", 0.2602, 0.2471, 0.2368], ["B", "4e", 0.0562, 0.0051, 0.7679], ["B", "4e", 0.2359, 0.7206, 0.0245], ["B", "4e", 0.4715, 0.5309, 0.734], ["S", "4e", 0.0785, 0.0196, 0.2357], ["S", "4e", 0.0914, 0.0843, 0.7092], ["S", "4e", 0.1116, 0.2049, 0.0375], ["S", "4e", 0.1332, 0.7378, 0.3924], ["S", "4e", 0.1647, 0.5492, 0.3426], ["S", "4e", 0.2311, 0.6351, 0.0287], ["S", "4e", 0.2633, 0.1532, 0.4149], ["S", "4e", 0.3364, 0.5559, 0.7263], ["S", "4e", 0.3461, 0.7396, 0.6566], ["S", "4e", 0.4083, 0.2063, 0.1268], ["S", "4e", 0.4335, 0.4127, 0.3144], ["S", "4e", 0.4939, 0.5497, 0.2012]]}}, "notes_on_the_results": {"notes": ["It was stopped before it finished."]}, "run_times": {"this_calculation": ["The learned potential PET-MAD, first guess at the structure, which DFT may not use (88 atoms): 20 s on 4 vCPUs (AMD EPYC).", "VASP, r²SCAN single point, 2 runs (88 atoms): 64 min (4 k-points, spin-polarised, light settings) and 70 min (12 k-points) on 16 vCPUs (AMD EPYC).", "The learned potential PET-OMat, finite-difference Hessian to precondition DFT's relaxation (88 atoms): 60 s on 4 vCPUs (AMD EPYC).", "VASP, r²SCAN relaxation (88 atoms, 4 k-points, 3 steps): 64 min on 32 vCPUs (AMD EPYC).", "VASP, r²SCAN single point with band energies, unfinished, 2 runs (88 atoms): 10 h (6 k-points) and 10 h (12 k-points) on 32 vCPUs (AMD EPYC).", "Together these used 710 vCPU-hours."]}}